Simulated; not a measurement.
{"formula": "Ag(NO3)2", "space_group": "C2/c", "property": "surface energy and band edges", "of": {"face": "(0 0 1)", "termination": "O, with O at 0.89 Å and NO at 1.16 Å beneath it as cut"}, "method": {"name": "r²SCAN+rVV10 on a slab", "program": "dft"}, "notes": ["The cut breaks 5.1 Ag–O (2.61 Å) bonds per nm², for the two new faces together.", "The slab is bare and stoichiometric. A learned potential (PET-OMat) chose its cut and starting positions, from which r²SCAN+rVV10 relaxed it.", "The remaining notes are on the crystal's structure and ground state.", "A non-collinear magnetic order, of which none was calculated, may be lower.", "Without a U, the gap in r²SCAN+rVV10 of a compound with moments on an open d shell can be several times too narrow.", "r²SCAN+rVV10 can choose the wrong magnetic order, or give one to a crystal that really has none."], "caution": "Some of these results are doubtful; see the notes after them.", "values": {"surface_energy_J_per_m2": null, "ionisation_energy_eV": null, "electron_affinity_eV": null}, "structure": {"cell": {"a": 8.279, "b": 9.443, "c": 7.256, "beta": 120.66}, "sites": [["Ag", "4e", 0, 0.0916, 0.25], ["N", "8f", 0.2396, 0.3442, 0.2069], ["O", "8f", 0.1246, 0.0755, 0.6604], ["O", "8f", 0.1449, 0.3715, 0.0185], ["O", "8f", 0.2212, 0.237, 0.2975]], "relaxed_in": "r²SCAN+rVV10", "starting_structure": "a calculated one from the Alexandria database", "slab": {"atoms": 72, "thickness_A": 12.5, "surface_cell": {"a": 8.28, "b": 9.44, "gamma": 90.0}}}, "ground_state": {"method": "r²SCAN+rVV10", "program": "dft", "energy_above_hull_meV_per_atom": 52, "magnetic_order": "antiferromagnetic"}, "notes_on_the_results": {"notes": ["More than 3.5 Å below the face, neighbouring atoms move 0.7 Å against each other as the slab relaxes, so it may no longer be a piece of this crystal. So its figures are unreliable, and none is given as a value.", "The remaining notes are on the crystal's structure and ground state.", "The crystal's strongest bonds, judged by their lengths, formed layers before its relaxation, and now form a three-dimensional network.", "The crystal lies 52 meV per atom above another structure of this formula, one built by analogy with a form of PdN₂O₆, in space group P2_1/c."], "on_the_method": {"known_error": "None applies, since it gives no value."}}, "run_times": {"this_property": ["The learned potential PET-OMat, first guess at the structure, which DFT may not use (36 atoms): 10 s on 4 vCPUs (Intel Xeon).", "The learned potential PET-OMat, screening and relaxations of candidate slabs, 6 runs: from 7 s (at most 96 atoms) to 13 min (at most 200 atoms, 8 faces) on 16 vCPUs (Intel Xeon), summing to 27 min.", "r²SCAN+rVV10 relaxation in a fixed cell, 7 runs (spin-polarised, cell with vacuum): from 5.8 min (72 atoms, 9 k-points, 21 steps) to 27 min (108 atoms, 8 k-points, 34 steps) on 16 vCPUs, summing to 2.1 h.", "r²SCAN+rVV10 relaxation in a fixed cell (216 atoms, 15 k-points, spin-polarised, cell with vacuum, 7 steps): 21 min on 32 vCPUs (Intel Xeon).", "r²SCAN+rVV10 single point, 10 runs (spin-polarised): from 25 s (36 atoms, 72 k-points) to 12 min (216 atoms, 8 k-points, cell with vacuum) on 16 vCPUs, summing to 46 min.", "r²SCAN+rVV10 single point (216 atoms, 28 k-points, spin-polarised, cell with vacuum): 21 min on 32 vCPUs (Intel Xeon).", "r²SCAN+rVV10 single point with band energies, 3 runs (spin-polarised): from 13 s (36 atoms, 20 k-points, bands at 1 k-point) to 18 min (216 atoms, 8 k-points, bands at 17 k-points, cell with vacuum) on 16 vCPUs (Intel Xeon), summing to 18 min.", "HSE06 single point with band energies (36 atoms, 20 k-points, bands at 1 k-point, spin-polarised): 79 s on 16 vCPUs (Intel Xeon).", "Together these used 81 vCPU-hours.", "These runs were for 5 cuts of its faces together."]}}